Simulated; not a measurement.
{"formula": "SrPa2Se5", "space_group": "I4/mcm", "property": "band gap", "method": {"name": "HSE06, without phonons or spin–orbit coupling", "program": "dft", "known_error": "We have no test on such magnets, and in our tests on four magnetic dioxides of actinides HSE06 missed the measured gap by 0.3 eV on average."}, "notes": ["The least direct gap is taken within one spin.", "HSE06 with spin–orbit coupling isn't set up here for magnets.", "Spin–orbit coupling, which is left out, splits a partly filled f shell, and may change this gap markedly.", "Coordinates of k are in the reciprocal axes of the conventional cell.", "The remaining notes are on the crystal's structure and ground state.", "Few compounds of Pa have been made, so a missing competing phase is likelier than usual.", "A partly filled 5f shell has several states in r²SCAN, and a calculation can end in one that is up to 0.1 eV per atom above the lowest, with another gap and another ranking of the magnetic orders.", "r²SCAN puts the filled 5f levels of protactinium too high and the empty ones too low, which can close a gap, and then makes its magnetic order unreliable.", "r²SCAN+rVV10 can give a metal moments that are too large, or that the real one lacks, and can choose the wrong order."], "caution": "Some of these results are doubtful; see the notes after them.", "structure": {"cell": {"a": 7.783, "c": 13.569}, "sites": [["Sr", "4a", 0, 0, 0.25], ["Pa", "8h", 0.1547, 0.6547, 0], ["Se", "4c", 0, 0, 0], ["Se", "16l", 0.1507, 0.6507, 0.3622]], "relaxed_in": "r²SCAN+rVV10", "starting_structure": "a calculated one from the Open Quantum Materials Database"}, "values": {"band_gap_eV": 0.68, "gap_type": "indirect, but nearly direct", "valence_top_at": "Γ", "conduction_bottom_at": "zone-boundary point k = (0, 0, 1)", "least_direct_gap_eV": 0.71, "least_direct_gap_at": "zone-boundary point k = (0, 0, 1)", "band_gap_with_spin_orbit_eV": null, "sizes_of_the_largest_moments_within_atomic_spheres_μB": {"Pa": 0.89}}, "ground_state": {"method": "r²SCAN+rVV10", "program": "dft", "energy_above_hull_meV_per_atom": 20, "band_gap_eV": 0.0, "band_gap_with_spin_orbit_eV": 0.0, "magnetic_order": "ferromagnetic", "kind_of_order_is_decided_in_this_method": false}, "notes_on_the_results": {"notes": ["Both edges belong to the majority spin.", "HSE06's state is the lower of two that were found with the d or f orbitals filled differently, by 2 meV per atom.", "The structure was relaxed as a metal's, since r²SCAN+rVV10 leaves it no gap.", "The remaining notes are on the crystal's structure and ground state.", "The crystal lies 20 meV per atom above another structure of this formula, one built by analogy with a form of SrTh₂Se₅, in space group P2_1/c.", "The ground state's moments on protactinium are the spins alone, without the orbital moments that spin–orbit coupling brings. The real moments on protactinium, and their order, may be quite different, or they may vanish.", "The magnetic order is undecided, since the lowest states are too close to rank with confidence.", "Spin–orbit coupling takes the ground state's density of states at the Fermi level from 0.41 to 0.74 per eV per atom. So large a change may come from a sharp peak, and is then unreliable."]}, "run_times": {"this_property": ["HSE06 single point with band energies, 3 runs (16 atoms, 75 k-points, spin-polarised): from 6.8 min to 17 min (both of those: bands at 4 k-points) on 32 vCPUs, summing to 32 min.", "PBEsol+U single point, 2 runs (16 atoms, 2×2×2 k-mesh, spin-polarised): 11 to 17 s each on 4 vCPUs (AMD EPYC).", "PBEsol+U search for the lowest filling of the orbitals (16 atoms, 2×2×2 k-mesh, spin-polarised, light settings): 87 s on 4 vCPUs (AMD EPYC).", "Together these used 17 vCPU-hours."]}}